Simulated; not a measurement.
{"formula": "HoCo3Ga2", "space_group": "P6/mmm", "property": "magnetic ground state among collinear orders", "method": {"name": "r²SCAN", "program": "our DFT code", "known_error": "On metals of V to Ni other than oxides and halides in our tests, it told rightly whether a magnet has a net moment or is an antiferromagnet in 82 of 96, made strong magnets' net moments 14% too large on average, and gave moments to 13 of 22 that have no magnetic order. Its competing phases and elements may have used any of our builds. Put on one zero, their energies agreed within 0.13 meV per atom in nine of ten, but about one magnetic run in fifty ended in another state."}, "notes": ["The moments are spins alone, and a site's is that within a sphere whose radius is about 0.4 of its atom's shortest bond.", "A label such as Ho1 counts that element's sites, in the structure's order.", "Ho is calculated as trivalent, with its 4f electrons held in the core, so their moment and levels are left out. Its PAW file is pslibrary's, regenerated with an added f projector that was set by agreement with VASP.", "r²SCAN puts the magnetic metals Cr, Fe and Co too low in energy beside many of their compounds, so one that has been made can seem unstable, most of all where that element is among its competing phases.", "Plain r²SCAN's moments in the antiferromagnetic metals that we tested were about right where the measured ones are large, but 1 to 2 μB too high where those are about 2 μB or less. Plain r²SCAN also gives moments, small or large, to many metals that have no magnetic order."], "caution": "Some of these results are doubtful; see the notes after them.", "values": {"magnetic_order_without_4f_moments": "antiferromagnetic", "kind_of_order_is_decided_in_this_method": true, "net_moment_without_4f_moments_μB_per_formula_unit": 0.0, "site_moments_without_4f_moments_μB": {"Ho1": [0.15, -0.15], "Co1": [1.85, -1.85], "Co2": [1.21, -1.21]}, "list_of_orders": [{"order": "the ground state's order (spins opposed in none of the Co1–Co2 pairs at 2.39 Å, none of the Co2–Co2 pairs at 3.88 Å and all of the Co1–Co1 pairs at 3.98 Å)", "energy_meV_per_magnetic_atom": -15.3}, {"order": "parallel spins", "energy_meV_per_magnetic_atom": 0}, {"order": "spins opposed in 1/3 of the Co1–Co2 pairs at 2.39 Å, none of the Co2–Co2 pairs at 3.88 Å and all of the Co1–Co1 pairs at 3.98 Å", "energy_meV_per_magnetic_atom": 19.4}]}, "structure": {"cell": {"a": 8.739, "c": 3.98}, "sites": [["Ho", "1a", 0, 0, 0], ["Ho", "2d", "1/3", "2/3", 0.5], ["Co", "3f", 0.5, 0, 0], ["Co", "6l", 0.1853, 0.3706, 0], ["Ga", "6k", 0.3076, 0, 0.5]], "relaxed_in": "r²SCAN", "starting_structure": "a calculated one from the Materials Project"}, "ground_state": {"method": "r²SCAN", "program": "our DFT code", "energy_above_hull_meV_per_atom": 46}, "notes_on_the_results": {"notes": ["By their coarse meshes of k-points, the list's energies can be several meV off.", "Another structure of this formula, one built by analogy with a form of TbCo₃Ga₂, in space group P-62m, lies 17 meV per atom below the crystal.", "Spins are parallel out to 3.88 Å, and opposed in all of the Co1–Co1 pairs at 3.98 Å and in all of the Co2–Co2 pairs at 3.98 Å. The spins form alternating (001) layers, 4.0 Å apart.", "This is the lowest state found from 41 collinear starts. The list's distances and energies, per Co, are from rougher runs with fewer k-points, on the structure relaxed from parallel spins. With the full k-points, and relaxed only where that promised a gain, this state lies 14.0 meV per Co below parallel spins. Relaxing this order promised next to no gain, so its structure is the one to which the parallel start relaxed. The list leaves out further states, from +29 up."]}}